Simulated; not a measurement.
{"formula": "CeB2O4Cl", "space_group": "P-1", "property": "phonon spectrum", "method": {"name": "harmonic phonons by finite displacements in r²SCAN+U", "program": "The DFT code for the forces and phonopy 4.13 for the interpolation, with our own scripts for the force constants and sums", "known_error": "In our tests of r²SCAN on magnetic insulators, mostly with a U, the highest optical frequency at Γ, without any longitudinal shift, was typically 1% from the measured one and at worst 35% (17 crystals), and the entropy, which lacks the spins' part, up to 22% too low (4)."}, "notes": ["The force constants are from frozen waves at 8 distinct wavevectors, on a superlattice that is at least 8 Å across.", "The LO–TO splitting is from Born charges and ε∞ found by perturbation theory with PBEsol+U, on the crystal as relaxed in PBEsol+U, with a U of 4 eV on Ce, so the longitudinal modes and the highest frequency are less sure than the rest.", "The optical frequencies at Γ are without the shift of the longitudinal modes.", "On a superlattice under 10 Å across the displacements may be off by 5% or more, since it has few of the long waves on which they rest.", "The sums over the modes are given whether or not the crystal survives to each temperature, and leave out anharmonicity, thermal expansion and the spins' part.", "An instability between the calculated wavevectors could be missed, as could a weak one to a uniform strain.", "The Debye temperature is that of a Debye spectrum with the same mean frequency, and can lie far from the usual one, which rests on the sound waves.", "The dispersion's lines are in the reciprocal axes of the conventional cell, and run from Γ up to the wave that doubles the primitive cell. A point with * is interpolated, which is least sure for the lowest branches, and can make a real mode imaginary. At ζ = 0 the longitudinal modes have their shift for that direction. On a superlattice under 10 Å across, a low mode with * can be off by half or more, as one was in our test of HfVGe.", "Wavevectors q are in the reciprocal axes of the conventional cell.", "The remaining notes are on the crystal's structure and ground state.", "In our tests on UO₂, CeO₂ and CeF₃, the gap in r²SCAN+U was about 1 to 3 eV too narrow (against the measured gaps in Chen and Kaltsoyannis, J. Phys. Chem. C 126, 11426, 2022; Lukens et al., Chemical Science, 2023; and Itoh et al., Journal of Luminescence, 2009).", "r²SCAN+U can choose the wrong magnetic order, or give one to a crystal that really has none."], "caution": "The crystal's structure or ground state is in some doubt; see the notes after the results.", "values": {"has_imaginary_modes": false, "highest_frequency_cm-1": 1565, "optical_frequencies_at_gamma_cm-1": [67, 80, 82, 118, 125, 130, 133, 140, 156, 161, 173, 182, 191, 193, 204, 208, 217, 228, 230, 298, 332, 345, 354, 391, 395, 618, 627, 651, 657, 660, 696, 720, 723, 740, 750, 1092, 1092, 1202, 1203, 1225, 1230, 1379, 1385, 1450, 1460], "highest_longitudinal_frequency_at_gamma_cm-1": 1550, "frequencies_at_zone_boundary_cm-1": {"q = (0, 0, 1/2)": [31, 41, 50, 59, 86, 91, 111, 124, 138, 138, 143, 151, 170, 179, 185, 197, 200, 201, 210, 224, 239, 245, 302, 332, 354, 357, 391, 396, 621, 631, 651, 660, 691, 697, 725, 727, 745, 751, 1092, 1092, 1202, 1203, 1225, 1230, 1380, 1398, 1449, 1460], "q = (0, 1/2, 0)": [42, 65, 69, 88, 96, 116, 122, 127, 134, 146, 151, 151, 164, 168, 192, 200, 203, 205, 218, 228, 228, 241, 281, 314, 344, 352, 384, 400, 619, 630, 652, 657, 658, 696, 720, 724, 736, 749, 1092, 1095, 1202, 1203, 1227, 1235, 1388, 1424, 1464, 1565], "q = (0, 1/2, 1/2)": [59, 76, 84, 86, 89, 114, 124, 129, 142, 152, 154, 158, 171, 173, 179, 192, 192, 213, 218, 229, 232, 250, 277, 311, 344, 353, 384, 400, 625, 630, 652, 658, 670, 691, 723, 723, 736, 750, 1093, 1095, 1202, 1203, 1227, 1237, 1395, 1426, 1472, 1505], "q = (1/2, 0, 0)": [68, 80, 101, 107, 107, 111, 130, 133, 139, 144, 152, 165, 172, 184, 186, 201, 206, 208, 230, 245, 255, 257, 307, 314, 452, 457, 486, 493, 538, 538, 556, 560, 632, 652, 665, 697, 909, 911, 925, 930, 1276, 1288, 1319, 1323, 1393, 1405, 1444, 1459], "q = (1/2, 0, 1/2)": [75, 83, 95, 100, 107, 110, 130, 134, 143, 148, 155, 160, 176, 180, 191, 197, 208, 213, 234, 245, 255, 259, 306, 310, 452, 458, 485, 494, 538, 538, 556, 559, 640, 655, 662, 695, 907, 913, 925, 930, 1277, 1287, 1316, 1323, 1393, 1404, 1444, 1457], "q = (1/2, 1/2, 1/2)": [77, 88, 92, 99, 107, 111, 125, 131, 144, 148, 151, 158, 183, 191, 193, 199, 204, 208, 212, 255, 258, 267, 297, 331, 449, 453, 484, 492, 535, 538, 553, 557, 639, 656, 663, 695, 909, 911, 927, 934, 1281, 1291, 1312, 1317, 1400, 1405, 1440, 1451], "q = (1/2, 1/2, 0)": [80, 84, 93, 104, 108, 111, 127, 127, 132, 140, 156, 169, 179, 184, 191, 201, 202, 210, 214, 252, 259, 268, 296, 334, 449, 453, 486, 490, 535, 539, 553, 557, 633, 652, 666, 697, 907, 912, 927, 934, 1278, 1292, 1315, 1318, 1401, 1405, 1442, 1450]}, "dispersion_cm-1": {"(ζ, 0, 0)": {"ζ = 0": [0, 0, 0, 67, 81, 89, 118, 125, 131, 134, 156, 161, 173, 180, 188, 193, 195, 204, 217, 224, 228, 234, 298, 338, 348, 354, 391, 402, 618, 627, 657, 660, 668, 696, 721, 723, 745, 750, 1092, 1093, 1203, 1224, 1230, 1286, 1379, 1394, 1460, 1475], "ζ = 1/4*": [38, 66, 80, 96, 106, 117, 122, 133, 136, 138, 156, 166, 172, 184, 192, 201, 203, 208, 214, 234, 249, 263, 299, 322, 374, 380, 424, 426, 579, 594, 619, 632, 654, 661, 679, 716, 822, 822, 1015, 1022, 1238, 1272, 1295, 1303, 1381, 1394, 1454, 1467], "ζ = 1/2": [68, 80, 101, 107, 107, 111, 130, 133, 139, 144, 152, 165, 172, 184, 186, 201, 206, 208, 230, 245, 255, 257, 307, 314, 452, 457, 486, 493, 538, 538, 556, 560, 632, 652, 665, 697, 909, 911, 925, 930, 1276, 1288, 1319, 1323, 1393, 1405, 1444, 1459]}, "(0, ζ, 0)": {"ζ = 0": [0, 0, 0, 67, 81, 83, 118, 125, 132, 134, 140, 156, 161, 173, 183, 191, 193, 204, 217, 228, 228, 273, 298, 334, 346, 354, 391, 395, 618, 630, 651, 657, 660, 696, 721, 723, 740, 750, 1092, 1092, 1202, 1203, 1226, 1230, 1379, 1424, 1460, 1554], "ζ = 1/4*": [27, 43, 70, 80, 89, 105, 110, 123, 135, 141, 145, 156, 158, 169, 184, 189, 201, 208, 214, 226, 230, 264, 291, 323, 342, 356, 387, 399, 619, 630, 651, 657, 659, 696, 721, 723, 738, 750, 1092, 1094, 1202, 1203, 1226, 1233, 1384, 1424, 1462, 1560], "ζ = 1/2": [42, 65, 69, 88, 96, 116, 122, 127, 134, 146, 151, 151, 164, 168, 192, 200, 203, 205, 218, 228, 228, 241, 281, 314, 344, 352, 384, 400, 619, 630, 652, 657, 658, 696, 720, 724, 736, 749, 1092, 1095, 1202, 1203, 1227, 1235, 1388, 1424, 1464, 1565]}, "(0, 0, ζ)": {"ζ = 0": [0, 0, 0, 67, 81, 84, 118, 125, 132, 139, 156, 157, 161, 173, 183, 193, 204, 205, 217, 228, 230, 252, 298, 332, 354, 356, 391, 396, 618, 635, 651, 660, 689, 696, 723, 729, 746, 750, 1092, 1093, 1202, 1203, 1226, 1230, 1379, 1399, 1450, 1460], "ζ = 1/4*": [19, 24, 50, 62, 72, 89, 118, 124, 136, 139, 148, 154, 165, 177, 183, 196, 199, 206, 214, 226, 234, 249, 300, 332, 354, 357, 391, 396, 619, 633, 651, 660, 690, 696, 724, 728, 746, 750, 1092, 1093, 1202, 1203, 1225, 1230, 1379, 1398, 1450, 1460], "ζ = 1/2": [31, 41, 50, 59, 86, 91, 111, 124, 138, 138, 143, 151, 170, 179, 185, 197, 200, 201, 210, 224, 239, 245, 302, 332, 354, 357, 391, 396, 621, 631, 651, 660, 691, 697, 725, 727, 745, 751, 1092, 1092, 1202, 1203, 1225, 1230, 1380, 1398, 1449, 1460]}}, "density_of_states": {"bin_width_cm-1": 100, "percent_of_modes": [9, 25, 14, 6, 5, 3, 11, 4, 2, 2, 2, 0, 7, 4, 5, 0]}, "mean_frequency_cm-1": 528, "mean_frequency_by_element_cm-1": {"Ce": 123, "B": 907, "O": 533, "Cl": 154}, "debye_temperature_of_the_mean_frequency_K": 1012, "widest_gap_cm-1": 107, "branch_groups": [{"branches": 28, "range_cm-1": [0, 495], "kinetic_energy_percent": {"O": 49, "Ce": 21, "Cl": 21}}, {"branches": 10, "range_cm-1": [530, 913], "kinetic_energy_percent": {"O": 59, "B": 41}}, {"branches": 2, "range_cm-1": [925, 1095], "kinetic_energy_percent": {"O": 85, "B": 15}}, {"branches": 4, "range_cm-1": [1202, 1326], "kinetic_energy_percent": {"B": 62, "O": 38}}, {"branches": 2, "range_cm-1": [1375, 1433], "kinetic_energy_percent": {"B": 74, "O": 26}}, {"branches": 2, "range_cm-1": [1440, 1565], "kinetic_energy_percent": {"B": 72, "O": 28}}], "zero_point_energy_meV_per_atom": 98.1, "vibrational_free_energy_meV_per_atom": {"50 K": 98, "100 K": 96, "200 K": 87, "298 K": 71, "600 K": -9, "1000 K": -164}, "vibrational_entropy_J_per_K_mol_atoms": {"50 K": 1.5, "100 K": 5.4, "200 K": 12.6, "298 K": 18.4, "600 K": 31.4, "1000 K": 42.7}, "isochoric_heat_capacity_J_per_K_mol_atoms": {"50 K": 3.3, "100 K": 8.0, "200 K": 13.0, "298 K": 16.0, "600 K": 20.9, "1000 K": 23.2}, "isochoric_specific_heat_at_298_K_J_per_g_K": 0.49, "mean_on_site_force_constant_N_per_m": {"Ce": 157, "B": 649, "O": 406, "Cl": 57}, "rms_displacement_along_one_axis_at_298_K_Å": {"Ce": 0.079, "B": 0.083, "O": 0.097, "Cl": 0.122}, "rms_displacement_along_one_axis_at_0_K_Å": {"Ce": 0.034, "B": 0.054, "O": 0.059, "Cl": 0.06}, "rms_displacement_by_axis_at_298_K_Å": {"Ce": {"a": 0.076, "b": 0.075, "c": 0.087}, "B": {"a": 0.07, "b": 0.072, "c": 0.104}, "O": {"a": 0.079, "b": 0.076, "c": 0.127}, "Cl": {"a": 0.146, "b": 0.109, "c": 0.099}}}, "structure": {"cell": {"a": 4.221, "b": 6.601, "c": 8.135, "alpha": 82.23, "beta": 89.12, "gamma": 72.21}, "sites": [["Ce", "2i", 0.2067, 0.0366, 0.2205], ["B", "2i", 0.1691, 0.348, 0.8529], ["B", "2i", 0.4336, 0.4396, 0.1932], ["O", "2i", 0.0956, 0.466, 0.1766], ["O", "2i", 0.1621, 0.1528, 0.9211], ["O", "2i", 0.3689, 0.7615, 0.792], ["O", "2i", 0.4815, 0.3722, 0.8185], ["Cl", "2i", 0.1471, 0.2013, 0.5436]], "relaxed_in": "r²SCAN+U (U = 1 eV on Ce)", "starting_structure": "a measured one from the Crystallography Open Database"}, "ground_state": {"method": "r²SCAN+U", "program": "dft", "energy_above_hull_meV_per_atom": 0, "magnetic_order": "ferromagnetic", "kind_of_order_is_decided_in_this_method": false}, "notes_on_the_results": {"notes": ["The zone's boundary is listed only where a wave doubles the cell. The softest mode there has 63% of its kinetic energy on Ce and 28% on O.", "The forces are those of its calculated ferromagnetic order at 0 K.", "The remaining notes are on the crystal's structure and ground state.", "The magnetic order is undecided, since the lowest states are too close to rank with confidence.", "The gap depends on the order: in r²SCAN+U and on the same k-points, another state, with opposed spins and no net moment, has a gap that is 0.06 eV wider."]}, "run_times": {"this_property": ["r²SCAN+U single point, 217 runs (spin-polarised): from 77 s (16 atoms, 128 k-points) to 8.2 min (32 atoms, 64 k-points) on 16 vCPUs, summing to 18 h.", "PBEsol+U single point, 4 runs (16 atoms, spin-polarised): from 15 s (30 k-points, light settings) to 4.1 min (48 k-points) on 4 vCPUs (AMD EPYC), summing to 5.2 min.", "PBEsol+U single point (16 atoms, 180 k-points, spin-polarised): 44 s on 16 vCPUs (AMD EPYC).", "PBEsol+U search for the lowest filling of the orbitals, 2 runs (16 atoms, 18 k-points, spin-polarised, light settings): 14 s to 1.9 min each on 4 vCPUs (AMD EPYC).", "PBEsol+U relaxation (16 atoms, 48 k-points, spin-polarised, 8 steps): 74 s on 16 vCPUs (AMD EPYC).", "PBEsol+U single point with band energies, 2 runs (16 atoms, 180 k-points, spin-polarised): 35 s (bands at 53 k-points) and 45 s (bands at 189 k-points) on 16 vCPUs (AMD EPYC).", "PBEsol+U DFPT permittivity and Born charges with their ground state (16 atoms, 48 k-points, 48-point k-mesh for the field's response in a reduced basis, 320-point k-mesh for the sum of the electric susceptibility, spin-polarised): 2.6 min on 16 vCPUs (AMD EPYC).", "phonopy, phonon spectrum and thermal properties from given force constants (16 atoms): 20 s on 4 vCPUs (Intel Xeon).", "phonopy, phonon density of states from given force constants (16 atoms): 9 s on 4 vCPUs (Intel Xeon).", "phonopy, phonon dispersion from given force constants (16 atoms): 2 s on 4 vCPUs (Intel Xeon).", "Together these used 296 vCPU-hours."]}}